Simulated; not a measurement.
{"formula": "K2Tb2ZrSe6", "space_group": "C2/m", "property": "refractive index and optical absorption", "method": {"name": "r²SCAN+rVV10 by independent particles, moved to HSE06's gap, without excitons, local fields, phonons or spin–orbit coupling", "program": "our DFT code", "known_error": "We have no test with 4f electrons held in the core, and in our tests on 54 other crystals with direct gaps over 1.2 eV, it missed the refractive index measured below the gap by 3% on average."}, "notes": ["The 4f electrons of Tb are held in the core, so every transition from or to them is missing, and the real crystal can absorb light below these onsets.", "The onsets share the error of HSE06's gap. In our tests on six semiconductors with 4f electrons in the core, HSE06's gap was narrower than the measured one, mostly an edge of absorption, by 0.35 eV on average and by up to 0.6.", "Coordinates of k are in the reciprocal axes of the conventional cell.", "The remaining notes are on the crystal's structure and ground state.", "Tb is calculated as trivalent, with its 4f electrons held in the core, so their moment and levels are left out. Its PAW file is pslibrary's, regenerated with an added f projector that was set by agreement with VASP.", "The gap in r²SCAN+rVV10 is typically 20 to 30% too narrow, by our tests."], "structure": {"cell": {"a": 7.043, "b": 12.113, "c": 8.049, "beta": 107.42}, "sites": [["K", "4g", 0, 0.1707, 0], ["Tb", "4h", 0, 0.3332, 0.5], ["Zr", "2c", 0, 0, 0.5], ["Se", "4i", 0.2478, 0, 0.2978], ["Se", "8j", 0.2296, 0.1583, 0.7036]], "relaxed_in": "r²SCAN+rVV10", "starting_structure": "a calculated one from the Alexandria database"}, "values": {"refractive_index_at_long_wavelengths": 2.41, "electronic_permittivity": 5.82, "refractive_index_at_589_nm": 2.67, "refractive_index_at_589_nm_by_polarisation": {"perpendicular to the ab plane": 2.41, "along a": 2.78, "along b": 2.8}, "birefringence_at_long_wavelengths": 0.236, "birefringence_at_589_nm": 0.385, "abbe_number": null, "onset_of_direct_absorption_at_1_per_μm_eV": 2.81, "onset_above_band_gap_eV": 0.66, "onset_of_direct_absorption_at_10_per_μm_eV": 2.92, "direct_absorption_at_589_nm_per_μm": 0, "efficiency_of_an_ideal_solar_cell_0.5_μm_thick_by_direct_absorption_percent": 5.4}, "ground_state": {"method": "r²SCAN+rVV10", "program": "our DFT code", "energy_above_hull_meV_per_atom": 14, "magnetic_order_without_4f_moments": "none"}, "notes_on_the_results": {"notes": ["Every transition is moved up by 0.52 eV, which makes the least direct gap 2.67 eV, as in HSE06. The band gap in HSE06 is 2.15 eV, and without phonons nothing is absorbed between the two.", "The transition across r²SCAN+rVV10's least direct gap, at the zone-boundary point k = (0, 1, 0), is forbidden or nearly so: its Kane energy 2|p|²/m is under 0.01 eV. The first transition at that point whose mean Kane energy is 1 eV or more lies 0.36 eV higher.", "Some polarisation reaches 1 per μm at 2.78 eV, and at 2.95 eV all of them do, a spread of 0.16 eV. The first polarisation lies along b and the last perpendicular to the ab plane, 90° apart.", "Up to 10 eV, the mean ε₂, smoothed by 0.1 eV, has peaks of 10 at 3.3 eV, 5.3 at 4.5 eV and 7.2 at 6.4 eV.", "The mean index rises by 0.3129 from 656 to 486 nm, for an Abbe number of 5.3, which doesn't count, since the crystal absorbs at or near those wavelengths.", "Sunlight (AM1.5G) offers 11.5 mA/cm² above the band gap of 2.15 eV, of which a film 500 nm thick on a mirror, with no reflection at its front, absorbs 3.2 by direct transitions. With only the radiative loss of a perfect absorber with that gap, a film's efficiency would be 5.4%. With so indirect a gap a real film also absorbs with a phonon's help, as silicon does, and could be far more efficient."]}, "run_times": {"this_property": ["Our DFT code, HSE06 single point with band energies (11 atoms, 30 k-points, bands at 4 k-points): 3.8 min on 16 vCPUs (Intel Xeon).", "Our DFT code, r²SCAN+rVV10 single point with independent-particle optics (11 atoms, 60 k-points, 30-point k-mesh for the optics, 147 bands, k·p interpolation between the k-points): 2.5 min on 4 vCPUs (Intel Xeon).", "Our DFT code, r²SCAN+rVV10 single point with independent-particle optics (11 atoms, 60 k-points, 1 k-point for the optics, 37 empty bands): 60 s on 4 vCPUs (Intel Xeon).", "Together these used 75 vCPU-minutes."]}}